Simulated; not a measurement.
{"formula": "Y2CoRu3", "space_group": "R-3m", "property": "surface energy and work function", "of": {"face": "(1 0 -1 1)", "terminations": ["Ru, with Y at 0.54 Å beneath it as cut", "Y, with CoRu2 at 1.61 Å beneath it as cut"]}, "method": {"name": "r²SCAN on a slab", "program": "dft", "known_error": "In our r²SCAN tests on four faces of Fe and Ni, work functions were 0.25 to 1.0 eV too low, and Fe's mean surface energy matched measurement; other magnets' are untested."}, "notes": ["Those differ slightly, which adds to the error of any difference between the runs, and can by itself fail a check.", "The slab was started in the crystal's magnetic order, and no other was tried at the face.", "The surface stress is rough: in our test on one face of a metal, it went from 0.8 to 1.9 N/m with the mesh and the thickness.", "The moments are sizes, for each element's outermost atoms, however deep those lie. Each is within a sphere whose radius is about 0.4 of its atom's shortest bond, so a change in that bond at the face changes the value by that alone.", "The slab's two sides differ, so its energy and stress are their means, and any pair of numbers is in the order of the terminations.", "The slab is bare and stoichiometric. A learned potential (PET-OMat) chose its cut and starting positions, from which r²SCAN relaxed it, with its middle held. A reconstruction may have been missed, and no other thickness was tried.", "The remaining notes are on the crystal's structure and ground state.", "r²SCAN puts the magnetic metals Cr, Fe and Co too low in energy beside many of their compounds, so one that has been made can seem unstable, most of all where that element is among its competing phases.", "r²SCAN can give a metal moments that are too large, or that the real one lacks, and can choose the wrong order."], "values": {"mean_surface_energy_J_per_m2": 1.96, "work_function_eV": [3.27, 2.25], "mean_tensile_surface_stress_averaged_over_directions_N_per_m": 3.4, "outer_atoms_move_out_from_slab_middle_A": [{"Ru": -0.27}, {"Y": -0.07}], "moment_within_spheres_of_topmost_atoms_μB": [{"Co": 1.74}, {"Co": 1.79}], "their_moment_within_spheres_in_the_crystal_μB": [{"Co": 1.6}, {"Co": 1.6}]}, "structure": {"cell": {"a": 5.273, "c": 12.816}, "sites": [["Y", "6c", 0, 0, 0.3756], ["Co", "3a", 0, 0, 0], ["Ru", "9d", 0.5, 0, 0.5]], "relaxed_in": "r²SCAN", "starting_structure": "a calculated one from the Materials Project", "slab": {"atoms": 18, "thickness_A": 12.9, "surface_cell": {"a": 5.27, "b": 5.25, "gamma": 120.2}}}, "ground_state": {"method": "r²SCAN", "program": "dft", "energy_above_hull_meV_per_atom": 12, "magnetic_order": "ferromagnetic"}, "notes_on_the_results": {"notes": ["The cut breaks 29.3 Y–Ru (3.08 Å), 12.5 Y–Y (3.19 to 3.23 Å), 8.4 Ru–Ru (2.64 Å), 8.4 Y–Co (3.09 Å) and 4.2 Co–Ru (2.62 Å) bonds per nm², for the two new faces together.", "Another cut of this face gives 1.91 J/m²."]}, "run_times": {"this_property": ["The learned potential PET-OMat, first guess at the structure, which DFT may not use (6 atoms): 8 s on 4 vCPUs (AMD EPYC).", "The learned potential PET-OMat, screening and relaxations of candidate slabs, 3 runs (at most 96 atoms): from 35 s (1 face) to 3.1 min (12 faces) on 16 vCPUs, summing to 4.3 min.", "r²SCAN relaxation in a fixed cell, 3 runs (spin-polarised, cell with vacuum): from 38 s (18 atoms, 49 k-points, 4 steps) to 7.7 min (36 atoms, 28 k-points, 9 steps) on 16 vCPUs, summing to 9.1 min.", "r²SCAN single point (18 atoms, 121 k-points, spin-polarised, cell with vacuum): 6.9 min on 4 vCPUs (Intel Xeon Platinum 8259CL).", "r²SCAN single point, 3 runs (spin-polarised): from 84 s (6 atoms, 2,178 k-points) to 3.9 min (18 atoms, 121 k-points, cell with vacuum) on 16 vCPUs (Intel Xeon), summing to 8.4 min.", "r²SCAN single point, 2 runs (6 atoms, 1,936 k-points, spin-polarised): 53 s to 4.5 min each on 4 vCPUs.", "r²SCAN single point, 3 runs (spin-polarised): from 80 s (12 atoms, 1,056 k-points) to 3.0 min (36 atoms, 66 k-points, cell with vacuum) on 16 vCPUs (AMD EPYC), summing to 5.8 min.", "r²SCAN single point (12 atoms, 1,188 k-points, spin-polarised): 8 s on one H100 GPU.", "r²SCAN relaxation in a fixed cell (18 atoms, 49 k-points, spin-polarised, cell with vacuum, 5 steps): 7 s on one H100 GPU.", "r²SCAN single point, 2 runs (spin-polarised, cell with vacuum): 2.8 min (18 atoms, 121 k-points) and 11 min (36 atoms, 66 k-points) on 16 vCPUs (AMD EPYC).", "r²SCAN relaxation in a fixed cell, 2 runs (36 atoms, 28 k-points, spin-polarised, cell with vacuum): 17 min (6 steps) and 19 min (8 steps) on 16 vCPUs (AMD EPYC).", "Together these used 22 vCPU-hours and 14 s of an H100.", "These runs were for 6 cuts of its faces together."]}}